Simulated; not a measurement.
{"formula": "CaBi2InO6", "space_group": "R3", "property": "refractive index and optical absorption", "method": {"name": "r²SCAN by independent particles, moved to HSE06's gap, without excitons, local fields, phonons or spin–orbit coupling", "program": "dft", "known_error": "We have no test on magnets, and in our tests on 54 other crystals with direct gaps over 1.2 eV, it missed the refractive index measured below the gap by 3% on average."}, "notes": ["In a magnet one shift for all transitions is crude, and those within an ion's own shell, which colour many such crystals, are missing. If p, d or f levels of Bi form a band edge, spin–orbit coupling mixes them, which can brighten a weak or forbidden transition, though not one that parity forbids.", "The onsets share the error of HSE06's gap. We have no test on such magnets, and in our tests on 44 magnetic insulators of 3d metals HSE06 missed the measured gap by 0.7 eV on average.", "Coordinates of k are in the reciprocal axes of the conventional cell.", "The remaining notes are on the crystal's structure and ground state.", "The gap of an oxide of Zn, Cd, In or tetravalent Sn in r²SCAN is often half the real one.", "r²SCAN can choose the wrong magnetic order, or give one to a crystal that really has none."], "caution": "Some of these results are doubtful; see the notes after them.", "structure": {"cell": {"a": 5.817, "c": 15.148}, "sites": [["Ca", "3a", 0, 0, 0], ["Bi", "3a", 0, 0, 0.2146], ["Bi", "3a", 0, 0, 0.7208], ["In", "3a", 0, 0, 0.5069], ["O", "9b", 0.0344, 0.306, 0.1139], ["O", "9b", 0.0551, 0.674, 0.2757]], "relaxed_in": "r²SCAN", "starting_structure": "a calculated one from the Alexandria database"}, "values": {"refractive_index_at_long_wavelengths": 2.48, "electronic_permittivity": 6.14, "refractive_index_at_589_nm": 2.3, "refractive_index_at_589_nm_by_polarisation": {"across c": 2.38, "along c": 2.15}, "birefringence_at_long_wavelengths": 0.013, "birefringence_at_589_nm": 0.229, "abbe_number": null, "onset_of_direct_absorption_at_1_per_μm_eV": 1.35, "onset_above_band_gap_eV": 0.64, "onset_of_direct_absorption_at_10_per_μm_eV": 1.48, "direct_absorption_at_589_nm_per_μm": 0.21, "efficiency_of_an_ideal_solar_cell_0.5_μm_thick_by_direct_absorption_percent": 10.2}, "ground_state": {"method": "r²SCAN", "program": "dft", "energy_above_hull_meV_per_atom": 76, "magnetic_order": "ferromagnetic", "kind_of_order_is_decided_in_this_method": false}, "notes_on_the_results": {"notes": ["Every transition is moved up by 0.59 eV, which makes the least direct gap 1.35 eV, as in HSE06. The band gap in HSE06 is 0.71 eV, and without a phonon or the flip of a spin nothing is absorbed between the two.", "The transition across r²SCAN's least direct gap, at a point near k = (0.15, 0, 1.48), is weak: its Kane energy 2|p|²/m is 0.34 eV, as a mean over polarisations (0.01 across c and 1.0 along c). No transition at that point up to 3.0 eV higher has a mean Kane energy of 1 eV.", "The polarisations' onsets lie close together: their spread, from where one reaches 1 per μm to where all do, is 0.07 eV.", "Up to 8 eV, the mean ε₂, smoothed by 0.1 eV, has 5 peaks, of which the lowest in energy and the most prominent are 5.3 at 1.6 eV, 3.2 at 3.0 eV, 6.1 at 4.9 eV and 6.1 at 6.7 eV.", "Light of 589 nm lies above the direct gap, so the index there is the real part of a complex one, which we haven't tested and which can change fast with the wavelength. The mean index rises by 0.6513 from 656 to 486 nm, for an Abbe number of 2.0, which doesn't count, since the crystal absorbs at or near those wavelengths.", "Sunlight (AM1.5G) offers 59.9 mA/cm² above the band gap of 0.71 eV, of which a film 500 nm thick on a mirror, with no reflection at its front, absorbs 26.5 by direct transitions. With only the radiative loss of a perfect absorber with that gap, a film's efficiency would be 10.2%.", "The remaining notes are on the crystal's structure and ground state.", "The magnetic order is undecided, since the lowest states are too close to rank with confidence.", "The gap depends on the order: in r²SCAN and on the same k-points, another state, with opposed spins and no net moment, has a gap that is 0.23 eV wider.", "By the formula's charges, its Bi has a partly filled s shell, so in the real crystal those ions may split into two valences, and have no moments. In our tests the lowest forms of BaBiO₃, SrBiO₃ and BiO₂ had two Bi sites and no moments."]}, "run_times": {"this_property": ["HSE06 single point with band energies (10 atoms, 4×4×4 k-mesh, bands at 1 k-point, spin-polarised): 51 s on 16 vCPUs (Intel Xeon).", "r²SCAN single point with independent-particle optics (10 atoms, 400 k-points, 82 bands, k·p interpolation between the k-points, spin-polarised): 48 s on 16 vCPUs (Intel Xeon).", "r²SCAN single point with independent-particle optics (10 atoms, 400 k-points, 1 k-point for the optics, 19 empty bands, spin-polarised): 41 s on 16 vCPUs (Intel Xeon).", "Together these used 37 vCPU-minutes."]}}